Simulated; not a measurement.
{"formula": "Rb2MoF7", "space_group": "Pmn2_1", "property": "a calculation that gave no result", "of": {"calculation": "magnetocrystalline anisotropy", "settings": {"functional": "r2SCAN", "self-consistent": false}}, "method": {"name": "magnetocrystalline anisotropy, for the crystal as relaxed in r²SCAN+U (U = 2.7 eV on Mo)", "program": "dft"}, "notes": ["The remaining notes are on the crystal's structure and ground state.", "The gap in r²SCAN+U may be too narrow, but a U on Mo or W can also open a gap in a crystal that is really a metal.", "r²SCAN+U can choose the wrong magnetic order, or give one to a crystal that really has none.", "A U can give moments to a compound with one d electron that really has none, as it does the metal SrVO₃, and VO₂, whose ions really pair.", "With a U, an order of the d orbitals can distort a crystal far more than it really does."], "caution": "The crystal's structure or ground state is in some doubt; see the notes after the results.", "structure": {"cell": {"a": 5.988, "b": 10.333, "c": 5.872}, "sites": [["Rb", "2a", 0, 0.0067, 0], ["Rb", "2a", 0, 0.3565, 0.496], ["Mo", "2a", 0, 0.7594, 0.494], ["F", "2a", 0, 0.9502, 0.5013], ["F", "4b", 0.1931, 0.6093, 0.4904], ["F", "4b", 0.2088, 0.8006, 0.7386], ["F", "4b", 0.218, 0.8019, 0.2597]], "relaxed_in": "r²SCAN+U (U = 2.7 eV on Mo)", "starting_structure": "a guess, made by putting other elements into another crystal's structure, and relaxing or resizing it with learned potentials"}, "ground_state": {"method": "r²SCAN+U", "program": "dft", "energy_above_hull_meV_per_atom": 0, "magnetic_order": "ferromagnetic", "kind_of_order_is_decided_in_this_method": false}, "notes_on_the_results": {"notes": ["The anisotropy is not settled, since the spins' response to spin–orbit coupling could not be solved in second variation. Self-consistent runs, which don't need that response, weren't made.", "The remaining notes are on the crystal's structure and ground state.", "The crystal's structure is within 0.1 Å of space group Pmmn.", "The crystal's relaxation began in space group Pmmn with 20 atoms in the primitive cell, and didn't keep that symmetry.", "The magnetic order is undecided, since the lowest states are too close to rank with confidence."]}, "run_times": {"this_calculation": ["r²SCAN single point with force-theorem magnetic anisotropy, stopped by an error (20 atoms, 32 k-points, spin-polarised): 89 s on 16 vCPUs (Intel Xeon).", "r²SCAN single point (20 atoms, 32 k-points, spin-polarised): 70 s on 4 vCPUs (Intel Xeon).", "r²SCAN single point (20 atoms, 75 k-points, spin-polarised): 46 s on 16 vCPUs (Intel Xeon).", "pymatgen, Ewald sums of magnetic dipoles: 1 s on 4 vCPUs (Intel Xeon).", "Together these used 41 vCPU-minutes."]}}